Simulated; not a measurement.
{"formula": "Cs3OsF7", "space_group": "P4/mbm", "property": "magnetic ordering temperature, exchange couplings and magnons", "method": {"name": "r²SCAN fit to collinear orders' energies, with a classical Monte Carlo", "program": "The DFT code and UppASD 6.0.2", "known_error": "On insulators in our tests, it came within a quarter of the measured ordering temperature for 8 of 17, and was mostly too high."}, "notes": ["These values belong to the calculated collinear order, which may well not be the real one, and another order would have others.", "The couplings are from the energies of collinear orders, with the relaxed crystal held. 13 runs were made, in cells of up to 44 atoms. The k-meshes have 24 to 54 points.", "The model leaves out anisotropy, which can hold a collinear order against a small gain.", "The Curie–Weiss temperature is much rougher than an ordering temperature, and can have the wrong sign where couplings compete.", "A coupling's neighbours are the number of such pairs that an atom of its first site has, on average.", "With the same couplings, quantum spins S would have mean-field and Curie–Weiss temperatures (S + 1)/S times as large as these classical ones.", "The values leave out spin–orbit coupling.", "The remaining notes are on the crystal's structure and ground state.", "The magnetic orders were compared without spin–orbit coupling, which is strong on Os, and can change which is lowest.", "r²SCAN can choose the wrong magnetic order, or give one to a crystal that really has none."], "caution": "Some of these results are doubtful; see the notes after them.", "structure": {"cell": {"a": 8.517, "c": 6.265}, "sites": [["Cs", "2a", 0, 0, 0], ["Cs", "4h", 0.189, 0.689, 0.5], ["Os", "2d", 0, 0.5, 0], ["F", "2b", 0, 0, 0.5], ["F", "4g", 0.1636, 0.6636, 0], ["F", "8k", 0.3856, 0.8856, 0.218]], "relaxed_in": "r²SCAN", "starting_structure": "a calculated one from the Alexandria database"}, "values": {"curie_temperature_K": null, "mean_field_temperature_K": null, "curie_weiss_temperature_K": -0.53, "model_keeps_the_order": false, "magnon_bandwidth_meV": null, "mean_spins_with_what_they_induce_μB": {"Os": 2.0}, "chief_couplings": [{"pair": "Os–Os", "distance_Å": 6.02, "neighbours": 4, "J_meV": 0.03}, {"pair": "Os–Os", "distance_Å": 6.26, "neighbours": 2, "J_meV": -0.13}, {"pair": "Os–Os", "distance_Å": 8.52, "neighbours": 4, "J_meV": 0.0}, {"pair": "Os–Os", "distance_Å": 8.69, "neighbours": 8, "J_meV": 0.0}]}, "ground_state": {"method": "r²SCAN", "program": "dft", "energy_above_hull_meV_per_atom": 0, "magnetic_order": "ferromagnetic", "kind_of_order_is_decided_in_this_method": false}, "notes_on_the_results": {"notes": ["They are fitted to E = −Σ J e·e over pairs of unit vectors, so a positive J favours parallel spins. There are 4 couplings, out to 8.7 Å, which take in those of longer bonds. The fit misses the energies by 0.00 meV per spin, where those energies span 0.39 meV per spin. One of the orders lies 0.26 meV per spin below the calculated order.", "All of one atom's couplings add up to: Os −0.14 meV.", "Cooled in UppASD, the model ends in another collinear order, 0.26 meV per spin below this order. In that state the Os–Os pairs at 6.26 Å that are parallel in this order have a mean cosine of −1.00, and the Os–Os pairs at 8.69 Å that are parallel in this order have a mean cosine of −1.00.", "In a classical Monte Carlo (UppASD) the cooled state orders at 0.89 K, against 1.5 K in mean field. Since that state isn't the collinear order that was calculated, neither of its temperatures is given as a value.", "The remaining notes are on the crystal's structure and ground state.", "The magnetic order is undecided, since the lowest states are too close to rank with confidence.", "The gap depends on the order: in r²SCAN and on the same k-points, another state, with opposed spins and no net moment, has a gap that is 0.06 eV wider.", "Without a U, the gap in r²SCAN of a compound with moments on an open d shell can be several times too narrow.", "By the formula's charges, its Os has four 5d electrons, and in an octahedron spin–orbit coupling usually leaves such an ion with no moment (J = 0). So the real crystal may well have no moments on Os, and no order of them. In our tests K₂OsBr₆ and Ba₂YIrO₆ kept their moments even with the coupling, though both are really non-magnetic (Warzanowski et al., doi:10.1103/PhysRevB.108.125120, 2023; and Hammerath et al., arXiv:1707.06027, 2017)."]}, "run_times": {"this_property": ["r²SCAN single point, 12 runs (spin-polarised): from 9 s (22 atoms, 54 k-points) to 30 s (44 atoms, 24 k-points) on 16 vCPUs, summing to 3.5 min.", "r²SCAN single point (22 atoms, 54 k-points, spin-polarised): 53 s on 4 vCPUs (Intel Xeon).", "UppASD, classical Heisenberg Monte Carlo temperature scan with the model's ground state (2 spins and 18 couplings per cell, supercells of some thousands of spins): 70 s on 16 vCPUs (AMD EPYC).", "Together these used 78 vCPU-minutes."]}}